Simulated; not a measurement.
{"formula": "Sr3Ag2Au4", "space_group": "C2/m", "property": "relaxed structure and formation energy", "method": {"name": "r²SCAN", "program": "dft", "known_error": "On alloys and other crystals with few anions or none in our tests, it missed measured formation enthalpies by 0.05 eV per atom and volumes by 1.5% on average. Its competing phases and elements may have used any of our builds. Put on one zero, their energies agreed within 0.13 meV per atom in nine of ten, but about one magnetic run in fifty ended in another state."}, "notes": ["The values with spin–orbit coupling rest on a further run, with no atom moved. All the others leave it out.", "The hull is built from a list of measured and predicted phases of these elements, in the same method. Most of those were relaxed by a learned potential and then loosely by DFT, which in a few left the potential's cell as it was.", "In our tests the cohesive energies of 22 transition metals missed by 0.4 eV per atom on average, and a compound carries its elements' errors in proportion.", "The states at the Fermi level are averaged over about 0.1 eV.", "A label such as Sr1 counts that element's sites, in the structure's order.", "The formation energy is relative to fcc Sr (ferromagnetic in r²SCAN, unlike the real metal; the moments lower that metal by about 8 meV per Sr atom), fcc Ag and fcc Au.", "Our list of phases has no other structure of this formula, so none was compared."], "values": {"formation_energy_eV_per_atom": -0.641, "energy_above_hull_meV_per_atom": 8, "cohesive_energy_eV_per_atom": 3.4, "band_gap_eV": 0.0, "states_at_fermi_level_per_eV_per_atom": 0.31, "unenhanced_sommerfeld_coefficient_mJ_per_K2_per_mol_of_atoms": 0.73, "density_g_per_cm3": 9.19, "volume_Å3_per_atom": 25.42, "magnetic_order": "none", "formation_energy_with_spin_orbit_eV_per_atom": -0.634, "band_gap_with_spin_orbit_eV": 0.0, "states_at_fermi_level_with_spin_orbit_per_eV_per_atom": 0.32, "dimensions_of_bonding": 3, "is_polar": false, "nearest_neighbours_Å": {"Ag–Au": 2.74, "Sr–Au": 3.23}, "neighbours": {"Sr1": "8 Au (4 at 3.34, 2 at 3.40 and 2 at 3.52 Å), 4 Ag at 3.60 Å and 2 Sr at 3.96 Å", "Sr2": "8 Au at 3.23 to 3.49 Å, 4 Ag (2 at 3.31, 1 at 3.36 and 1 at 3.38 Å) and 2 Sr at 3.78 and 3.96 Å", "Ag": "4 Au (1 at 2.74, 2 at 2.75 and 1 at 3.24 Å) and 6 Sr at 3.31 to 3.60 Å", "Au1": "3 Ag (2 at 2.75 and 1 at 3.24 Å), 1 Au at 2.82 Å and 6 Sr at 3.32 to 3.52 Å", "Au2": "1 Ag at 2.74 Å, 2 Au at 2.79 Å and 6 Sr at 3.23 to 3.40 Å"}, "lowest_mixture_of_other_formulas": [{"formula": "Sr2AgAu3", "space_group": "Cm", "share_of_atoms": 0.667, "formation_energy_eV_per_atom": -0.686, "structure_is_by_analogy": true}, {"formula": "SrAgAu", "space_group": "Pnma", "share_of_atoms": 0.333, "formation_energy_eV_per_atom": -0.576, "structure_is_by_analogy": true}], "energy_above_that_mixture_meV_per_atom": 8}, "structure": {"cell": {"a": 11.319, "b": 4.752, "c": 9.151, "beta": 111.62}, "sites": [["Sr", "2a", 0, 0, 0], ["Sr", "4i", 0.3504, 0, 0.3175], ["Ag", "4i", 0.3548, 0, 0.6892], ["Au", "4i", 0.0775, 0, 0.4096], ["Au", "4i", 0.2801, 0, 0.9422]], "relaxed_in": "r²SCAN", "before_relaxation": {"source": "a calculated one from the Alexandria database", "space_group": "C2/m", "cell": {"a": 11.502, "b": 4.768, "c": 9.283, "beta": 112.2}, "sites": [["Sr", "2a", 0, 0, 0], ["Sr", "4i", 0.3479, 0, 0.3192], ["Ag", "4i", 0.3602, 0, 0.6953], ["Au", "4i", 0.0748, 0, 0.4085], ["Au", "4i", 0.2816, 0, 0.9434]]}}, "notes_on_the_results": {"notes": ["DFT reaches this structure both by itself and after a learned potential has taken the relaxation's first steps. No distortion of lower symmetry was looked for, except any that an order of spins or orbitals brings, so the crystal may be unstable against one.", "No lower state came from starting with parallel spins."]}, "run_times": {"relaxation_and_ground_state": ["The learned potential PET-MAD, first guess at the structure, which DFT may not use (9 atoms): 14 s on 4 vCPUs (AMD EPYC).", "r²SCAN single point, 3 runs (9 atoms): from 14 s (50 k-points, spin-polarised) to 16 s (180 k-points, light settings) on 4 vCPUs (AMD EPYC), summing to 46 s.", "r²SCAN single point, 3 runs (9 atoms): from 11 s (180 k-points, spin-polarised, light settings) to 15 s (480 k-points) on 16 vCPUs (AMD EPYC), summing to 38 s.", "r²SCAN relaxation, 2 runs (9 atoms): 12 s (72 k-points, 4 steps) and 22 s (192 k-points, 8 steps) on 16 vCPUs (AMD EPYC).", "r²SCAN single point with band energies (9 atoms, 192 k-points, bands at 298 k-points): 25 s on 16 vCPUs (AMD EPYC).", "r²SCAN single point with density of states (9 atoms, 100 k-points, 800-point k-mesh for the density of states): 16 s on 16 vCPUs (AMD EPYC).", "r²SCAN+SOC single point with density of states (9 atoms, 100 k-points, 800-point k-mesh for the density of states): 50 s on 16 vCPUs (AMD EPYC).", "Together these used 47 vCPU-minutes."]}}